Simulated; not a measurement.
{"material": "amorphous B₀.₅Ga₀.₅O₁.₀₉N₀.₂₇ on 4H-SiC", "family": "amorphous insulators on GaN and silicon carbide", "design": {"channel": "4H-SiC", "host": "Ga", "guest": "B", "share": 0.5, "nitrogen": 0.2}, "what": "one cell of amorphous B₀.₅Ga₀.₅O₁.₀₉N₀.₂₇", "formula": "Ga28B28N16O60", "method": "Quenched from the melt with the learned potential PET-MAD, which also gave the vibrations, and relaxed with its cell in r²SCAN (our DFT code). The gap with vibrations is from one snapshot, so its difference from the gap at rest is noisy. A gap is at Γ. It passes over one filled level for every 20 anions, and up to as many empty ones that are spread over fewer than ten atoms. The optical permittivity is from r²SCAN in VASP.", "check_against_measurements": {"summary": "Barriers for holes were compared with 18 photoemission values from three groups, mostly of simple oxides on GaN. A change of insulator within one group's values was 0.63 eV off, against 1.03 eV for predicting no change, but among the metal oxides alone it was hardly better than predicting no change. Barriers for electrons failed the same check (1.6 eV off, no better than no change), and oxynitrides, the interface's own dipole and the other properties are unchecked.", "properties": {"barrier for holes": {"bar": "missed, with an error in a change of 0.63 eV, where 0.5 was allowed and predicting no change gives 1.03", "least_change_taken_as_resolved": "0.65 eV"}}, "failed": {"barrier for electrons": "an error in a change of 1.63 eV, against a bar of 0.50 and 1.60 for predicting no change"}}, "known_limit": "Against 12 measured cases on GaN and SiC, ten of this method's conduction edges were within about 0.8 eV, as often high as low. MgO's was about 3 eV too low, and that of an oxide of Al and Ti 1.5 eV too high. So a change in the barrier for electrons between insulators was no better than predicting none.", "caveats": ["By our own rule, a cell is partly crystallised if its cations' strongest Bragg peak is over half a perfect crystal's. Glassy ones have 0.15 to 0.4 of it, and some lie between.", "The hybrid's gaps of these glasses can miss those of real films by about 2 eV either way. Silica's is 9.9 eV against a measured 8.9 (Afanas'ev and Stesmans, 2000), and MgO's barriers on GaN are 2.3 eV for holes and 0.1 for electrons, against a measured 1.2 and 2.8 (Supardan and colleagues, 2019)."], "quench_ps": 14.7, "partly_crystallised": false, "density_g_cm3": 3.362, "optical_permittivity_zz": 2.904, "gap_ev": {"r2scan": 3.154, "hse06": 4.223, "dielectric_dependent_pbe0": 5.86, "dielectric_dependent_pbe0_with_vibrations": 5.865}, "cations": {"B": {"anions_around": 3.0, "median_bond_angstrom": 1.4}, "Ga": {"anions_around": 4.036, "median_bond_angstrom": 1.873}}, "largest_force_left_ev_angstrom": 0.044, "structure_from_learned_potential": {"lattice_angstrom": [[11.897, 0.0, 0.0], [0.0, 11.897, 0.0], [0.0, 0.0, 11.897]], "sites_fractional": [["B", 0.8549, 0.1609, 0.381], ["B", 0.9609, 0.5511, 0.3874], ["Ga", 0.8496, 0.9547, 0.233], ["O", 0.7095, 0.9709, 0.3034], ["O", 0.3115, 0.3758, 0.1662], ["B", 0.9654, 0.9009, 0.8667], ["Ga", 0.3526, 0.407, 0.32], ["B", 0.083, 0.9691, 0.0303], ["Ga", 0.0367, 0.306, 0.7893], ["O", 0.5824, 0.1662, 0.5299], ["O", 0.9205, 0.8065, 0.5883], ["B", 0.8606, 0.7409, 0.3328], ["O", 0.1473, 0.7294, 0.3], ["O", 0.9172, 0.0827, 0.3101], ["O", 0.5602, 0.6029, 0.8442], ["N", 0.255, 0.8616, 0.7136], ["N", 0.3907, 0.1874, 0.1344], ["O", 0.3675, 0.8422, 0.3036], ["Ga", 0.4132, 0.5439, 0.8749], ["O", 0.8983, 0.576, 0.7118], ["B", 0.5206, 0.8179, 0.5499], ["O", 0.5456, 0.4713, 0.6441], ["Ga", 0.0585, 0.7962, 0.2024], ["O", 0.6972, 0.3297, 0.4929], ["O", 0.1297, 0.6087, 0.664], ["B", 0.834, 0.7352, 0.9001], ["O", 0.3359, 0.3227, 0.9833], ["O", 0.0825, 0.6374, 0.9014], ["O", 0.9894, 0.524, 0.2803], ["Ga", 0.4329, 0.1914, 0.5196], ["N", 0.2376, 0.9364, 0.4641], ["Ga", 0.4644, 0.8863, 0.9976], ["O", 0.4135, 0.4015, 0.8213], ["B", 0.0143, 0.6787, 0.9909], ["O", 0.0069, 0.904, 0.9749], ["O", 0.8224, 0.1688, 0.9618], ["Ga", 0.0403, 0.5555, 0.7809], ["Ga", 0.3907, 0.9511, 0.4086], ["O", 0.2836, 0.2778, 0.365], ["O", 0.8268, 0.0309, 0.1028], ["B", 0.3924, 0.3068, 0.8786], ["B", 0.1753, 0.2632, 0.3207], ["O", 0.1368, 0.06, 0.9819], ["O", 0.3981, 0.923, 0.8499], ["Ga", 0.237, 0.6863, 0.9315], ["B", 0.0671, 0.4467, 0.2371], ["O", 0.0788, 0.7109, 0.076], ["O", 0.1266, 0.423, 0.7167], ["O", 0.9075, 0.2414, 0.4372], ["B", 0.2923, 0.8748, 0.8272], ["Ga", 0.6421, 0.6405, 0.4249], ["B", 0.4238, 0.8409, 0.2014], ["O", 0.974, 0.4831, 0.4792], ["B", 0.0743, 0.1593, 0.9856], ["Ga", 0.3302, 0.1489, 0.268], ["B", 0.8623, 0.4693, 0.7538], ["O", 0.6123, 0.1329, 0.2337], ["B", 0.2706, 0.5682, 0.473], ["N", 0.7148, 0.6005, 0.568], ["N", 0.6083, 0.0179, 0.771], ["Ga", 0.6236, 0.8432, 0.3228], ["O", 0.7474, 0.3569, 0.0059], ["O", 0.1041, 0.4681, 0.1316], ["B", 0.351, 0.2911, 0.0925], ["N", 0.9167, 0.8195, 0.2648], ["O", 0.5309, 0.0244, 0.0024], ["B", 0.1668, 0.4996, 0.6374], ["O", 0.7314, 0.6987, 0.8676], ["O", 0.4204, 0.2027, 0.8398], ["B", 0.7398, 0.2426, 0.9809], ["B", 0.6786, 0.0867, 0.3093], ["O", 0.1055, 0.2305, 0.5322], ["Ga", 0.3068, 0.9603, 0.611], ["B", 0.7041, 0.0193, 0.7126], ["O", 0.5247, 0.5031, 0.4543], ["N", 0.2841, 0.6811, 0.5108], ["O", 0.9775, 0.21, 0.6885], ["Ga", 0.2431, 0.4853, 0.0796], ["O", 0.8771, 0.8276, 0.8455], ["N", 0.5602, 0.7755, 0.4468], ["O", 0.9441, 0.4297, 0.8289], ["O", 0.0894, 0.951, 0.1474], ["Ga", 0.2322, 0.7852, 0.4054], ["O", 0.3071, 0.1151, 0.5761], ["N", 0.328, 0.585, 0.0062], ["O", 0.7462, 0.7413, 0.3407], ["N", 0.0966, 0.3497, 0.3052], ["O", 0.5608, 0.4256, 0.0604], ["O", 0.4997, 0.3787, 0.2985], ["Ga", 0.7019, 0.4398, 0.5938], ["B", 0.6297, 0.3506, 0.0165], ["O", 0.2957, 0.5372, 0.3651], ["N", 0.6214, 0.55, 0.2898], ["Ga", 0.9381, 0.9444, 0.6473], ["Ga", 0.046, 0.1, 0.212], ["Ga", 0.8558, 0.6727, 0.5836], ["O", 0.4264, 0.3456, 0.5311], ["O", 0.3148, 0.6402, 0.791], ["O", 0.5385, 0.8492, 0.1964], ["Ga", 0.2622, 0.7125, 0.6622], ["Ga", 0.5376, 0.141, 0.1045], ["O", 0.46, 0.9231, 0.5475], ["O", 0.9001, 0.6786, 0.9776], ["O", 0.7932, 0.0135, 0.6559], ["O", 0.4246, 0.0964, 0.3763], ["O", 0.6261, 0.6587, 0.0379], ["Ga", 0.592, 0.627, 0.6876], ["O", 0.5619, 0.7982, 0.9128], ["Ga", 0.5424, 0.1208, 0.8752], ["Ga", 0.6136, 0.5512, 0.1367], ["O", 0.0939, 0.243, 0.912], ["B", 0.493, 0.4344, 0.546], ["B", 0.6694, 0.2194, 0.4762], ["O", 0.2323, 0.8359, 0.9163], ["N", 0.9907, 0.16, 0.0785], ["Ga", 0.5357, 0.8721, 0.7756], ["O", 0.7743, 0.4091, 0.7242], ["N", 0.5332, 0.7694, 0.6598], ["B", 0.5515, 0.4694, 0.3413], ["O", 0.003, 0.9656, 0.7834], ["B", 0.0312, 0.1677, 0.5996], ["B", 0.6222, 0.6855, 0.923], ["Ga", 0.0205, 0.3394, 0.4444], ["N", 0.7357, 0.1506, 0.3952], ["N", 0.6151, 0.228, 0.9846], ["B", 0.8806, 0.1174, 0.0519], ["N", 0.1657, 0.1391, 0.307], ["O", 0.2303, 0.4807, 0.5459], ["O", 0.9084, 0.6552, 0.4075], ["O", 0.0296, 0.0547, 0.5652], ["O", 0.3657, 0.845, 0.1042], ["Ga", 0.1689, 0.082, 0.4684]]}, "structure_after_r2scan": {"lattice_angstrom": [[12.311, 0.019, 0.333], [0.019, 11.638, -0.108], [0.333, -0.108, 11.866]], "sites_fractional": [["B", 0.8621, 0.1597, 0.3767], ["B", 0.9597, 0.5483, 0.3756], ["Ga", 0.8567, 0.9564, 0.2266], ["O", 0.7169, 0.9709, 0.2953], ["O", 0.3124, 0.3772, 0.1723], ["B", 0.9511, 0.8891, 0.8647], ["Ga", 0.3439, 0.4132, 0.3233], ["B", 0.0803, 0.9596, 0.0113], ["Ga", 0.0349, 0.3077, 0.7827], ["O", 0.5983, 0.1669, 0.5205], ["O", 0.9127, 0.8027, 0.5782], ["B", 0.858, 0.738, 0.3215], ["O", 0.1421, 0.7622, 0.3132], ["O", 0.9289, 0.0807, 0.3067], ["O", 0.5576, 0.6043, 0.8416], ["N", 0.261, 0.8729, 0.7303], ["N", 0.4006, 0.188, 0.1414], ["O", 0.3697, 0.8515, 0.3137], ["Ga", 0.4099, 0.5501, 0.8722], ["O", 0.8969, 0.5758, 0.7027], ["B", 0.5194, 0.8188, 0.5495], ["O", 0.5517, 0.4672, 0.645], ["Ga", 0.0611, 0.7977, 0.2016], ["O", 0.6995, 0.3393, 0.4765], ["O", 0.1311, 0.618, 0.6682], ["B", 0.8301, 0.7188, 0.9168], ["O", 0.3309, 0.3191, 0.9918], ["O", 0.0752, 0.6385, 0.8989], ["O", 0.9949, 0.5195, 0.2685], ["Ga", 0.4523, 0.1911, 0.5382], ["N", 0.2429, 0.9544, 0.4831], ["Ga", 0.4763, 0.8763, 0.0047], ["O", 0.4134, 0.4001, 0.8264], ["B", 0.0113, 0.6739, 0.9963], ["O", 0.0037, 0.8905, 0.9648], ["O", 0.8365, 0.186, 0.9674], ["Ga", 0.0304, 0.5618, 0.7757], ["Ga", 0.3934, 0.9601, 0.4225], ["O", 0.2716, 0.2814, 0.3657], ["O", 0.8327, 0.0439, 0.1052], ["B", 0.3966, 0.3052, 0.8864], ["B", 0.1736, 0.2579, 0.3162], ["O", 0.1265, 0.0533, 0.9576], ["O", 0.4015, 0.9102, 0.8666], ["Ga", 0.2257, 0.6826, 0.9374], ["B", 0.0681, 0.4341, 0.2261], ["O", 0.0779, 0.6998, 0.0791], ["O", 0.1211, 0.4263, 0.7103], ["O", 0.9076, 0.2335, 0.4487], ["B", 0.2947, 0.8759, 0.8439], ["Ga", 0.6457, 0.6398, 0.4225], ["B", 0.429, 0.8438, 0.2107], ["O", 0.9699, 0.4838, 0.4703], ["B", 0.0737, 0.1591, 0.9723], ["Ga", 0.3389, 0.1542, 0.2796], ["B", 0.8615, 0.4671, 0.7448], ["O", 0.6077, 0.1297, 0.2421], ["B", 0.2721, 0.5803, 0.4756], ["N", 0.7145, 0.6004, 0.5636], ["N", 0.6058, 0.0174, 0.7656], ["Ga", 0.6284, 0.8452, 0.32], ["O", 0.7414, 0.3685, 0.0036], ["O", 0.1072, 0.4447, 0.1183], ["B", 0.3555, 0.2891, 0.101], ["N", 0.917, 0.8169, 0.2552], ["O", 0.5384, 0.0189, 0.0077], ["B", 0.1688, 0.5073, 0.6384], ["O", 0.7338, 0.6701, 0.8957], ["O", 0.4343, 0.1995, 0.8591], ["B", 0.747, 0.2501, 0.984], ["B", 0.686, 0.0883, 0.3014], ["O", 0.101, 0.2194, 0.5247], ["Ga", 0.3079, 0.9808, 0.6317], ["B", 0.6984, 0.0192, 0.7026], ["O", 0.5207, 0.5114, 0.4596], ["N", 0.2837, 0.6949, 0.5151], ["O", 0.9738, 0.2087, 0.6866], ["Ga", 0.2445, 0.4639, 0.064], ["O", 0.8656, 0.8125, 0.8548], ["N", 0.567, 0.7783, 0.4463], ["O", 0.9369, 0.4307, 0.821], ["O", 0.088, 0.9475, 0.1296], ["Ga", 0.2363, 0.7991, 0.4119], ["O", 0.3483, 0.1275, 0.6271], ["N", 0.3178, 0.5822, 0.0038], ["O", 0.7469, 0.7375, 0.3291], ["N", 0.0926, 0.3401, 0.299], ["O", 0.5533, 0.4203, 0.0616], ["O", 0.487, 0.3845, 0.3028], ["Ga", 0.7042, 0.4384, 0.5909], ["B", 0.6286, 0.3501, 0.017], ["O", 0.293, 0.5507, 0.3646], ["N", 0.6149, 0.5494, 0.2885], ["Ga", 0.924, 0.9412, 0.6424], ["Ga", 0.0551, 0.0987, 0.2], ["Ga", 0.8527, 0.666, 0.5743], ["O", 0.433, 0.3465, 0.5349], ["O", 0.3122, 0.6422, 0.791], ["O", 0.5395, 0.8587, 0.2038], ["Ga", 0.2639, 0.7234, 0.6694], ["Ga", 0.5443, 0.1383, 0.1115], ["O", 0.4571, 0.9221, 0.5523], ["O", 0.9004, 0.6717, 0.9922], ["O", 0.7861, 0.0142, 0.6427], ["O", 0.424, 0.1075, 0.3898], ["O", 0.5884, 0.6619, 0.0409], ["Ga", 0.5898, 0.6262, 0.6838], ["O", 0.5787, 0.8026, 0.9068], ["Ga", 0.5539, 0.1181, 0.883], ["Ga", 0.5997, 0.551, 0.1372], ["O", 0.0943, 0.2451, 0.8994], ["B", 0.497, 0.4361, 0.5488], ["B", 0.6786, 0.2252, 0.4622], ["O", 0.23, 0.8372, 0.9324], ["N", 0.9985, 0.1649, 0.0738], ["Ga", 0.5309, 0.8715, 0.7753], ["O", 0.7786, 0.4047, 0.7135], ["N", 0.5274, 0.767, 0.6581], ["B", 0.5414, 0.4741, 0.3444], ["O", 0.9783, 0.9589, 0.7797], ["B", 0.0227, 0.1617, 0.5942], ["B", 0.6176, 0.6823, 0.9256], ["Ga", 0.016, 0.3348, 0.4402], ["N", 0.7467, 0.1585, 0.3764], ["N", 0.6276, 0.2233, 0.9893], ["B", 0.8894, 0.1294, 0.0535], ["N", 0.1697, 0.1315, 0.2965], ["O", 0.2376, 0.4889, 0.5479], ["O", 0.902, 0.6513, 0.3948], ["O", 0.0154, 0.0466, 0.5577], ["O", 0.3776, 0.8356, 0.1135], ["Ga", 0.146, 0.0701, 0.4512]]}, "run_times": ["r²SCAN and HSE06 on the channel's crystal in our DFT code (8 atoms): 8 s on 16 vCPUs (Intel Xeon).", "melt, quench and vibrations of the glass with PET-MAD, 6 runs (132 atoms): 2,709 to 4,520 s each on 4 vCPUs (AMD EPYC).", "r²SCAN relaxation of the glass in our DFT code, 6 runs (132 atoms): 322 to 1,411 s each on 16 vCPUs (Intel Xeon).", "levels of the glass in our DFT code, once with HSE06 and twice with dielectric-dependent PBE0, 6 runs (132 atoms): 458 to 920 s each on 16 vCPUs (Intel Xeon).", "melt and quench of the insulator on the channel with PET-MAD, 10 runs (302 atoms): 1,261 to 3,010 s each on 16 vCPUs (AMD EPYC, Intel Xeon).", "r²SCAN relaxation of the stack in our DFT code, 10 runs (398 atoms): 265 to 809 s each on 16 vCPUs (Intel Xeon)."]}